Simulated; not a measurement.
{"formula": "Sc3Hf4Zr2", "space_group": "P-1", "property": "Bader charges", "method": {"name": "r²SCAN, with Bader's analysis of the density", "program": "our DFT code", "known_error": "In our tests on over 100 crystals, our DFT code's and VASP's mean charges of an element differed by 0.01 e in the median, and by about 0.3 e at most, in perchlorates, where our DFT code's match a calculation with all the electrons."}, "notes": ["Sites are numbered by element in the order of the structure's list, and are given only where an element's atoms differ by 0.05 e or more.", "A Bader charge is not an oxidation state: in a salt it's usually smaller, and in an alloy it also counts how the atoms share the space.", "Our own script averages the atoms' charges, and gives any maximum of the density on a bond between two like atoms of a non-metal or metalloid to those atoms.", "Electrons between the atoms, as in an electride, count as an atom's unless the density has a maximum there.", "The values leave out spin–orbit coupling."], "structure": {"cell": {"a": 6.35, "b": 7.792, "c": 8.704, "alpha": 79.68, "beta": 89.89, "gamma": 78.15}, "sites": [["Sc", "2i", 0.0814, 0.1737, 0.2172], ["Sc", "2i", 0.1722, 0.8174, 0.4569], ["Sc", "2i", 0.2536, 0.5029, 0.9992], ["Hf", "2i", 0.0009, 0.4958, 0.6678], ["Hf", "2i", 0.094, 0.1376, 0.8765], ["Hf", "2i", 0.3295, 0.1863, 0.5441], ["Hf", "2i", 0.4195, 0.8323, 0.778], ["Zr", "2i", 0.4138, 0.8543, 0.1208], ["Zr", "2i", 0.4995, 0.5011, 0.3314]], "relaxed_in": "r²SCAN", "starting_structure": "a calculated one from the Alexandria database"}, "values": {"mean_charges_e": {"Sc": 1.15, "Hf": -0.77, "Zr": -0.18}, "charges_of_unlike_sites_e": {"Sc1": 0.92, "Sc2": 1.25, "Sc3": 1.27, "Hf1": -1.09, "Hf2": -0.66, "Hf3": -0.1, "Hf4": -1.23, "Zr1": 0.09, "Zr2": -0.45}, "mean_basin_volumes_Å3": {"Sc": 14.2, "Hf": 28.9, "Zr": 24.5}}, "ground_state": {"method": "r²SCAN", "program": "our DFT code", "energy_above_hull_meV_per_atom": 44, "magnetic_order": "none"}, "run_times": {"this_property": ["Our DFT code, r²SCAN single point with Bader charges (18 atoms, 240 k-points): 2.5 min on 16 vCPUs (Intel Xeon)."]}}